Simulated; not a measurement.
{"formula": "Ba3In7Sn4", "space_group": "C2/m", "property": "Mössbauer parameters", "of": {"nucleus": "119Sn"}, "method": {"name": "r²SCAN", "program": "dft", "known_error": "In our tests its isomer shifts missed 27 measured ones by 0.12 mm/s on average, and its splittings were typically a quarter off, and too large for tin(II)."}, "notes": ["The parameters are for atoms at rest. Velocities are for the γ ray of 23.87 keV. The splitting has the sign of eQVzz, for the excited level's tabulated quadrupole moment Q of −132 mb (Stone, IAEA, INDC(NDS)-0833, 2021). A site's number counts its element's sites in the structure's order.", "The isomer shift is against CaSnO₃ or SnO₂, from the density at the nucleus by a straight line that is fitted to the measured shifts of 27 sites. How well it ranks similar crystals hasn't been tested.", "Spin–orbit coupling is left out, which can move the gradients at and beside In and Sn. In our tests it moved some heavy elements' by next to nothing, and Bi's in Bi₂Se₃ by over half.", "The remaining notes are on the crystal's structure and ground state.", "r²SCAN puts grey tin, the reference for Sn, about 0.1 eV per atom too far below white tin, the metal (against the real difference in Mehl et al., arXiv:2010.07168). So a metal's formation energy can be about 0.1 eV too high for each Sn atom, as our fit to measured intermetallics also finds, with a wide scatter. That changes its energy above the hull only where elemental Sn is a competing phase."], "values": {"sites": {"Sn1": {"isomer_shift_mm_per_s": 2.28, "quadrupole_splitting_mm_per_s": 0.49, "Vzz_1e21_V_per_m2": -5.87, "asymmetry": 0.24, "Vzz_axis": "at 64° to its shortest bond (to In)"}, "Sn2": {"isomer_shift_mm_per_s": 2.21, "quadrupole_splitting_mm_per_s": -0.78, "Vzz_1e21_V_per_m2": 9.27, "asymmetry": 0.35, "Vzz_axis": "towards a neighbouring In"}}, "mean_isomer_shift_mm_per_s": 2.24}, "structure": {"cell": {"a": 19.023, "b": 4.88, "c": 11.638, "beta": 126.19}, "sites": [["Ba", "2a", 0, 0, 0], ["Ba", "4i", 0.3149, 0, 0.3135], ["In", "2c", 0, 0, 0.5], ["In", "4i", 0.1537, 0, 0.4331], ["In", "4i", 0.3228, 0, 0.9606], ["In", "4i", 0.4979, 0, 0.6999], ["Sn", "4i", 0.1311, 0, 0.8594], ["Sn", "4i", 0.3456, 0, 0.7197]], "relaxed_in": "r²SCAN", "starting_structure": "a calculated one from the Alexandria database"}, "ground_state": {"method": "r²SCAN", "program": "dft", "energy_above_hull_meV_per_atom": 56, "magnetic_order": "none"}, "notes_on_the_results": {"notes": ["At Sn1, a coarser mesh of k-points changes the quadrupole splitting by 0.03 mm/s.", "By Löwdin's projections, Sn1's valence shell holds 1.39 s and 2.64 p electrons, of which the p orbital along the axis of Vzz holds 0.94 electrons, and the two across it 0.85 each on average; Sn2's valence shell holds 1.37 s and 2.73 p electrons, of which the p orbital along the axis of Vzz holds 0.83 electrons, and the two across it 0.95 each on average. These counts move charge from anions to cations, so they compare only between sites with like neighbours, and to about 0.03 electron. In our tests an imbalance of under 0.2 electron followed the gradient poorly. In a few test crystals an s electron was worth about +3.6 mm/s of shift, and a p electron −0.4."]}, "run_times": {"this_property": ["r²SCAN single point with electric field gradients, 2 runs (14 atoms): 18 s (240 k-points) and 31 s (432 k-points) on 16 vCPUs (AMD EPYC).", "r²SCAN single point (14 atoms, 240 k-points): 29 s on 16 vCPUs (AMD EPYC).", "Together these used 21 vCPU-minutes."]}}